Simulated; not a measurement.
{"formula": "Na2MgB4N4H20", "space_group": "I4_1/a", "property": "band gap under pressure", "method": {"name": "r²SCAN, from cells of slightly less and more volume with the shape and atoms relaxed, at 0 K", "program": "dft", "known_error": "In our tests of r²SCAN on nine mostly stiff crystals without moments, the gap's dE/d ln V was on average 1.0 eV from the measured one and its dE/dP 7 meV per GPa, though a soft crystal's error per GPa can be many times that."}, "notes": ["The remaining notes are on the crystal's structure and ground state.", "The gap in r²SCAN is typically 20 to 30% too narrow, by our tests."], "structure": {"origin_choice": 2, "cell": {"a": 9.368, "c": 12.299}, "sites": [["Na", "8c", 0, 0, 0], ["Mg", "4b", 0, 0.25, 0.625], ["B", "16f", 0.0444, 0.0049, 0.2288], ["N", "16f", 0.1302, 0.3769, 0.7221], ["H", "16f", -0.0115, 0.4081, 0.2992], ["H", "16f", 0.0675, 0.0831, 0.4646], ["H", "16f", 0.0653, 0.0417, 0.8122], ["H", "16f", 0.1126, 0.0684, 0.158], ["H", "16f", 0.1612, 0.0302, 0.5667]], "relaxed_in": "r²SCAN", "starting_structure": "a measured one from the Crystallography Open Database"}, "values": {"gap_slope_with_pressure_meV_per_GPa": 128, "gap_slope_with_log_volume_eV": -2.18, "least_direct_gap_slope_with_log_volume_eV": -1.79, "hydrostatic_bulk_modulus_GPa": 17.0}, "ground_state": {"method": "r²SCAN", "program": "dft", "energy_above_hull_meV_per_atom": 37, "band_gap_eV": 5.6, "magnetic_order": "none"}, "notes_on_the_results": {"notes": ["With 2% less and more volume (steps of 0.02 in ln V), and the shape and atoms relaxed, the pressure changes by +0.36 and −0.32 GPa, which is a bulk modulus of 17.0 GPa. Each 1% of volume changes a by 0.40% and c by 0.19%.", "The r²SCAN gap changes by +44 meV when squeezed and by −43 meV when stretched, so dE/d ln V is −2.18 eV and dE/dP is 127.7 meV per GPa.", "The least direct gap changes by +35 meV when squeezed and by −36 meV when stretched, so its dE/d ln V is −1.79 eV and its dE/dP is 105.0 meV per GPa."]}, "run_times": {"this_property": ["r²SCAN relaxation in a fixed cell, 7 runs (62 atoms, 4×4×4 k-mesh): from 10 s (1 step) to 30 s (6 steps) on 16 vCPUs (AMD EPYC), summing to 2.4 min.", "r²SCAN single point with band energies, 3 runs (62 atoms, 16 k-points): from 9 s to 12 s (both of those: bands at 34 k-points) on 16 vCPUs (AMD EPYC), summing to 32 s.", "Together these used 47 vCPU-minutes."]}}